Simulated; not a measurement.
{"formula": "HfTaSe4", "space_group": "C2/m", "property": "relaxed structure and formation energy", "method": {"name": "r²SCAN+rVV10", "program": "dft", "known_error": "On layered crystals in our tests, it missed measured formation enthalpies by 0.08 eV per atom and volumes by 1.9% on average. Its competing phases and elements may have used any of our builds. Put on one zero, their energies agreed within 0.13 meV per atom in nine of ten, but about one magnetic run in fifty ended in another state."}, "notes": ["A learned potential took the relaxation's first steps, and DFT finished it. No distortion of lower symmetry was looked for, except any that an order of spins or orbitals brings, so the crystal may be unstable against one.", "The values with spin–orbit coupling rest on a further run, with no atom moved. All the others leave it out.", "The hull is built from a list of measured and predicted phases of these elements, in the same method. Most of those were relaxed by a learned potential and then loosely by DFT, which in a few left the potential's cell as it was.", "In our tests the cohesive energies of 22 transition metals missed by 0.4 eV per atom on average, and a compound carries its elements' errors in proportion.", "The states at the Fermi level are averaged over about 0.1 eV.", "A label such as Se1 counts that element's sites, in the structure's order.", "The formation energy is relative to hcp Hf, bcc Ta and trigonal Se.", "Our list of phases has no other structure of this formula, so none was compared."], "values": {"formation_energy_eV_per_atom": -1.198, "energy_above_hull_meV_per_atom": 44, "cohesive_energy_eV_per_atom": 5.5, "band_gap_eV": 0.0, "states_at_fermi_level_per_eV_per_atom": 0.34, "unenhanced_sommerfeld_coefficient_mJ_per_K2_per_mol_of_atoms": 0.8, "density_g_per_cm3": 7.96, "volume_Å3_per_atom": 23.49, "magnetic_order": "none", "formation_energy_with_spin_orbit_eV_per_atom": -1.195, "band_gap_with_spin_orbit_eV": 0.0, "states_at_fermi_level_with_spin_orbit_per_eV_per_atom": 0.35, "dimensions_of_bonding": 2, "is_polar": false, "nearest_neighbours_Å": {"Ta–Se": 2.6, "Hf–Se": 2.65}, "neighbours": {"Hf": "6 Se (4 at 2.65 and 2 at 2.66 Å) [HfSe₆ octahedron, angles 86 to 94°]", "Ta": "6 Se (2 at 2.60 and 4 at 2.61 Å) [TaSe₆ octahedron, angles 86 to 94°]", "Se1": "2 Ta at 2.61 Å and 1 Hf at 2.66 Å", "Se2": "1 Ta at 2.60 Å and 2 Hf at 2.65 Å"}, "shortest_distances_of_other_pairs_Å": {"Hf–Hf": 3.6, "Ta–Ta": 3.6, "Hf–Ta": 3.62}, "lowest_mixture_of_other_formulas": [{"formula": "HfSe2", "space_group": "P-3m1", "share_of_atoms": 0.5, "formation_energy_eV_per_atom": -1.545, "structure_is_from": "the Materials Project"}, {"formula": "TaSe2", "space_group": "P6_3/mmc", "share_of_atoms": 0.5, "formation_energy_eV_per_atom": -0.938, "structure_is_from": "the Materials Project"}], "energy_above_that_mixture_meV_per_atom": 44}, "structure": {"cell": {"a": 13.938, "b": 3.602, "c": 6.27, "beta": 116.44}, "sites": [["Hf", "2a", 0, 0, 0], ["Ta", "2d", 0, 0.5, 0.5], ["Se", "4i", 0.1279, 0, 0.7879], ["Se", "4i", 0.3712, 0, 0.6982]], "relaxed_in": "r²SCAN+rVV10", "before_relaxation": {"source": "a calculated one, made by putting other elements into a structure from the Materials Project or the Crystallography Open Database and relaxing it with the learned potential PET-OMat", "space_group": "C2/m", "cell": {"a": 14.922, "b": 3.611, "c": 6.287, "beta": 114.77}, "sites": [["Hf", "2a", 0, 0, 0], ["Ta", "2d", 0, 0.5, 0.5], ["Se", "4i", 0.1194, 0, 0.7795], ["Se", "4i", 0.3795, 0, 0.7063]]}}, "notes_on_the_results": {"notes": ["Through its 6 Se, Hf shares edges with 2 Hf and 4 Ta. Through its 6 Se, Ta shares edges with 4 Hf and 2 Ta.", "The strongest bonds, judged by their lengths, form layers, and the shortest contact between those is Se–Se at 3.66 Å.", "No lower state came from starting with parallel or opposed spins."]}, "run_times": {"relaxation_and_ground_state": ["r²SCAN+rVV10 single point, 5 runs (6 atoms): from 10 s (60 k-points, spin-polarised) to 12 s (288 k-points, light settings) on 4 vCPUs (AMD EPYC), summing to 56 s.", "r²SCAN+rVV10 single point, 7 runs (spin-polarised, light settings): from 6 s (6 atoms, 240 k-points) to 15 s (12 atoms, 120 k-points) on 16 vCPUs (AMD EPYC), summing to 67 s.", "r²SCAN+rVV10 relaxation, 2 runs (6 atoms): 10 s (240 k-points, 7 steps) and 14 s (648 k-points, 5 steps) on 16 vCPUs (AMD EPYC).", "r²SCAN+rVV10 single point with band energies (6 atoms, 384 k-points, bands at 414 k-points): 10 s on 16 vCPUs (AMD EPYC).", "r²SCAN+rVV10 single point with density of states (6 atoms, 135 k-points, 1,080-point k-mesh for the density of states): 8 s on 16 vCPUs (AMD EPYC).", "r²SCAN+rVV10+SOC single point with density of states (6 atoms, 135 k-points, 1,080-point k-mesh for the density of states): 27 s on 16 vCPUs (AMD EPYC).", "Together these used 40 vCPU-minutes."]}}